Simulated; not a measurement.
{"formula": "PtAuF6", "space_group": "P-1", "property": "band gap and magnetic moments under pressure", "method": {"name": "r²SCAN, from cells of slightly less and more volume with the shape and atoms relaxed, at 0 K", "program": "dft", "known_error": "In our tests of r²SCAN on nine mostly stiff crystals without moments, the gap's dE/d ln V was on average 1.0 eV from the measured one and its dE/dP 7 meV per GPa, though a soft crystal's error per GPa can be many times that, and those tests say nothing of a magnet's slopes."}, "notes": ["The slopes leave out spin–orbit coupling, which can change them.", "The remaining notes are on the crystal's structure and ground state.", "r²SCAN can choose the wrong magnetic order, or give one to a crystal that really has none."], "caution": "Some of these results are doubtful; see the notes after them.", "structure": {"cell": {"a": 4.901, "b": 5.062, "c": 5.364, "alpha": 92.19, "beta": 108.13, "gamma": 115.92}, "sites": [["Pt", "1a", 0, 0, 0], ["Au", "1g", 0, 0.5, 0.5], ["F", "2i", 0.1529, 0.7579, 0.2193], ["F", "2i", 0.1948, 0.9346, 0.7536], ["F", "2i", 0.3928, 0.3538, 0.2236]], "relaxed_in": "r²SCAN", "starting_structure": "a calculated one from the Open Quantum Materials Database"}, "values": {"gap_slope_with_pressure_meV_per_GPa": null, "gap_slope_with_log_volume_eV": -0.82, "least_direct_gap_slope_with_log_volume_eV": -0.94, "log_moment_slope_with_log_volume": 0.11, "hydrostatic_bulk_modulus_GPa": null}, "ground_state": {"method": "r²SCAN", "program": "dft", "energy_above_hull_meV_per_atom": 8, "band_gap_eV": 0.93, "band_gap_with_spin_orbit_eV": 0.84, "magnetic_order": "antiferromagnetic"}, "notes_on_the_results": {"notes": ["With 2% less and more volume (steps of 0.02 in ln V), and the shape and atoms relaxed, in the same magnetic order, the pressure changes by +0.73 and −0.62 GPa, which is a bulk modulus of 33.8 GPa. Each 1% of volume changes a by 0.49%, b by 0.25% and c by 0.17%, and the angles too. Since layers, chains and molecules are too easily squeezed without dispersion forces, that modulus can't be trusted, and nor can a slope per GPa, so neither counts as a result.", "The r²SCAN gap changes by +16 meV when squeezed and by −17 meV when stretched, so dE/d ln V is −0.82 eV and dE/dP is 24.4 meV per GPa.", "The least direct gap changes by +18 meV when squeezed and by −19 meV when stretched, so its dE/d ln V is −0.94 eV and its dE/dP is 27.9 meV per GPa.", "The integral of the spin density's size, which is 0.14 μB per atom, changes by −0.21% when squeezed and by +0.21% when stretched, so d ln m/d ln V is 0.11.", "A slope of under 1 eV in the volume is within the method's error, so even its sign is unsure.", "The remaining notes are on the crystal's structure and ground state.", "The crystal's relaxation began in space group R-3 with 8 atoms in the primitive cell, and didn't keep that symmetry.", "The crystal lies 8 meV per atom above another structure of this formula, one built by analogy with a form of CuPtF₆, in space group P-1 too but with its atoms arranged differently.", "Without a U, the gap in r²SCAN of a compound with moments on an open d shell can be several times too narrow."]}, "run_times": {"this_property": ["r²SCAN relaxation in a fixed cell, 11 runs (16 atoms, 192 k-points, spin-polarised): from 17 s (1 step) to 37 s (3 steps) on 16 vCPUs (AMD EPYC), summing to 5.1 min.", "r²SCAN single point with band energies, 3 runs (16 atoms, 192 k-points, spin-polarised): from 22 s (bands at 98 k-points) to 25 s (bands at 97 k-points) on 16 vCPUs (AMD EPYC), summing to 71 s.", "Together these used 1.7 vCPU-hours."]}}